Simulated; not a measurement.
{"series": "cyclo[C(CCH)CHCHCHCH]* → cyclo[C(CCH)CCHCHCH]* + H*, on the clean faces of conductors", "what_changes": "the face", "about": "These values are gathered from the members' own records, and the series may have further members that aren't given here. A pair of members is compared in the methods that have both. The methods disagree on it if two put it in opposite orders, each by more than any stated margin, and it's otherwise too close to tell if one is within that margin. Signs are counted likewise. A percentage is null where the mean size is within the margin. Agreement between methods doesn't show that they're right.", "quantities": [{"quantity": "the reaction's energy, in eV", "methods_and_checks": ["Plane-wave PAW DFT. rev-vdW-DF2 made the structures and vibrations, from starts that learned potentials proposed, and r²SCAN+rVV10, optB88-vdW and RPBE are single points on those structures. optB88-vdW is close kin to rev-vdW-DF2, so their agreement shows little, and RPBE has no dispersion, so it binds large fragments too weakly. A star marks what is adsorbed. Each fragment is alone in its cell on a clean face, where a film that grows is crowded and rough. Energies are electronic, with no zero-point energy unless they say so. Against 9 binding energies of H, O and small molecules on Ru, Rh and Ir, derived from measurements, the mean absolute error was 0.33 eV (29% of the mean size) in rev-vdW-DF2, 0.49 (43%) in r²SCAN+rVV10, 0.33 (29%) in optB88-vdW and 0.29 (25%) in RPBE. In rev-vdW-DF2, all of them were too strong. RPBE's error is mostly that of NH₃ and two alkanes, which it binds too weakly or not at all. In rev-vdW-DF2, 7 differences between them of over 0.2 eV (0.61 on average) were 25% off, and 100% had the right sign. So rev-vdW-DF2 missed our pass mark (0.2 eV and 25%, with differences under 50% off and 85% right in sign). Trends between faces are barely tested. No measured case had a halogen, a precursor or a large ligand, or was on Mo or a compound."], "members": [{"member": "CoAl(110)", "rev-vdW-DF2": 0.04, "r²SCAN+rVV10": 0.1, "optB88-vdW": -0.01, "RPBE": -0.07}, {"member": "IrAl(110)", "rev-vdW-DF2": -0.1, "r²SCAN+rVV10": -0.16, "optB88-vdW": -0.07, "RPBE": -0.16}], "agreement": {"margin": 0.05, "all methods but RPBE": {"on_each_member's_sign": {"agree": 1, "disagree": 0, "too_close_to_tell": 1}, "on_each_pair's_order": {"agree": 1, "disagree": 0}}, "all methods": {"on_each_member's_sign": {"agree": 1, "disagree": 1}, "on_each_pair's_order": {"agree": 1, "disagree": 0}}, "r²SCAN+rVV10 against rev-vdW-DF2": {"on_each_member's_sign": {"agree": 1, "disagree": 0, "too_close_to_tell": 1}, "on_each_pair's_order": {"agree": 1, "disagree": 0}, "mean_difference": 0.0, "mean_absolute_difference_as_percent_of_the_mean_size": 85.7, "mean_absolute_difference_in_changes_between_members_as_percent_of_their_mean_size": 85.7}, "optB88-vdW against rev-vdW-DF2": {"on_each_member's_sign": {"agree": 1, "disagree": 0, "too_close_to_tell": 1}, "on_each_pair's_order": {"agree": 1, "disagree": 0}, "mean_difference": -0.01, "mean_absolute_difference_as_percent_of_the_mean_size": 57.1, "mean_absolute_difference_in_changes_between_members_as_percent_of_their_mean_size": 57.1}, "RPBE against rev-vdW-DF2": {"on_each_member's_sign": {"agree": 1, "disagree": 0, "too_close_to_tell": 1}, "on_each_pair's_order": {"agree": 1, "disagree": 0}, "mean_difference": -0.085, "mean_absolute_difference_as_percent_of_the_mean_size": 121.4, "mean_absolute_difference_in_changes_between_members_as_percent_of_their_mean_size": 35.7}}}, {"quantity": "the barrier, as the rise from the reactants to the highest of them, the top and the products, in eV", "methods_and_checks": ["Plane-wave PAW DFT. rev-vdW-DF2 made the structures and vibrations, from starts that learned potentials proposed, and r²SCAN+rVV10, optB88-vdW and RPBE are single points on those structures. optB88-vdW is close kin to rev-vdW-DF2, so their agreement shows little, and RPBE has no dispersion, so it binds large fragments too weakly. A star marks what is adsorbed. Each fragment is alone in its cell on a clean face, where a film that grows is crowded and rough. Energies are electronic, with no zero-point energy unless they say so. Against 15 barriers of small molecules on Ru, Rh, Ir and NiAl, derived from measurements (three are those of functionals that match molecular beams, one of them RPBE), the mean absolute error was 0.41 eV (46% of the mean size) in rev-vdW-DF2, 0.50 (55%) in r²SCAN+rVV10, 0.35 (39%) in optB88-vdW and 0.16 (18%) in RPBE. On average rev-vdW-DF2 put the 7 from the gas 0.56 eV (77%) too low, the 5 splittings on the surface 0.29 eV (31%) too low and the 3 recombinations 0.28 eV (22%) too high. In rev-vdW-DF2, 29 differences between them of over 0.2 eV (0.87 on average) were 58% off, and 86% had the right sign. So rev-vdW-DF2 missed our pass mark (0.2 eV and 25%, with differences under 50% off and 85% right in sign). RPBE met it. Trends between faces are barely tested. No measured case had a halogen, a precursor or a large ligand, or was on Mo or a silicide."], "members": [{"member": "CoAl(110)", "rev-vdW-DF2": 0.67, "r²SCAN+rVV10": 0.78, "optB88-vdW": 0.63, "RPBE": 0.57}, {"member": "IrAl(110)", "rev-vdW-DF2": 0.55, "r²SCAN+rVV10": 0.51, "optB88-vdW": 0.62, "RPBE": 0.5}], "agreement": {"margin": 0.05, "all methods but RPBE": {"on_each_member's_sign": {"agree": 2, "disagree": 0}, "on_each_pair's_order": {"agree": 0, "disagree": 0, "too_close_to_tell": 1}}, "all methods": {"on_each_member's_sign": {"agree": 2, "disagree": 0}, "on_each_pair's_order": {"agree": 0, "disagree": 0, "too_close_to_tell": 1}}, "r²SCAN+rVV10 against rev-vdW-DF2": {"on_each_member's_sign": {"agree": 2, "disagree": 0}, "on_each_pair's_order": {"agree": 1, "disagree": 0}, "mean_difference": 0.035, "mean_absolute_difference_as_percent_of_the_mean_size": 12.3, "mean_absolute_difference_in_changes_between_members_as_percent_of_their_mean_size": 125.0}, "optB88-vdW against rev-vdW-DF2": {"on_each_member's_sign": {"agree": 2, "disagree": 0}, "on_each_pair's_order": {"agree": 0, "disagree": 0, "too_close_to_tell": 1}, "mean_difference": 0.015, "mean_absolute_difference_as_percent_of_the_mean_size": 9.0, "mean_absolute_difference_in_changes_between_members_as_percent_of_their_mean_size": 91.7}, "RPBE against rev-vdW-DF2": {"on_each_member's_sign": {"agree": 2, "disagree": 0}, "on_each_pair's_order": {"agree": 1, "disagree": 0}, "mean_difference": -0.075, "mean_absolute_difference_as_percent_of_the_mean_size": 12.3, "mean_absolute_difference_in_changes_between_members_as_percent_of_their_mean_size": 41.7}}}]}